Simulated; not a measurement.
{"formula": "Mg10Si3O14(OH)4", "space_group": "Pnnm", "property": "the elastic constants, and the bulk, shear and Young's moduli", "method": {"name": "small strains, starting from the crystal as relaxed in vdW-DF-cx", "program": "VASP 6.6.1", "run_in": "vdW-DF-cx", "as_run": ["VASP strained the relaxed crystal, in vdW-DF-cx."], "in_general": "The cell is strained slightly along each independent direction, its atoms are relaxed, and the elastic constants are read from the stresses, in the ground state's own method and magnetic order. The moduli are Hill's means for a dense polycrystal at 0 K. They say how a perfect crystal gives at first, and nothing of when it yields or breaks. Our DFT code, VASP or ABINIT gives the forces and stresses, and our own scripts fit the constants to them. Outside our DFT code they also relax the atoms, and they correct VASP's stress for its cutoff."}, "notes": ["VASP strained the relaxed crystal, in vdW-DF-cx."], "structure": {"cell": {"a": 5.128, "b": 14.034, "c": 8.769}, "sites": [["Mg", "4e", 0, 0, 0.3413], ["Mg", "4f", 0, 0.5, 0.322], ["Mg", "4g", 0.3325, 0.1743, 0], ["Mg", "8h", 0.1576, 0.8231, 0.176], ["H", "8h", 0.0805, 0.1899, 0.3984], ["Si", "2a", 0, 0, 0], ["Si", "4g", 0.0148, 0.3765, 0], ["O", "4g", 0.0081, 0.2584, 0], ["O", "4g", 0.2947, 0.5864, 0], ["O", "4g", 0.3043, 0.9209, 0], ["O", "8h", 0.0195, 0.2467, 0.3417], ["O", "8h", 0.1451, 0.0735, 0.1455], ["O", "8h", 0.1682, 0.4139, 0.1568]], "relaxed_in": "vdW-DF-cx", "starting_structure": "a published one from the Crystallography Open Database, whose coordinates are uncertain"}, "values": {"bulk_modulus_in_GPa": 141, "shear_modulus_in_GPa": 92, "Young's_modulus_in_GPa": 227}, "notes_on_the_results": {"notes": ["Elastic constants in GPa (atoms relaxed under strains of about 1%, x along a and y in the plane of a and b): C₁₁ = 262, C₁₂ = 64.5, C₁₃ = 88.1, C₂₂ = 288, C₂₃ = 71.5, C₃₃ = 268, C₄₄ = 86.3, C₅₅ = 92.0, C₆₆ = 85.9.", "A polycrystal, by Hill's mean: bulk modulus 141 GPa, shear modulus 92.0 GPa, Young's modulus 227 GPa, Poisson's ratio 0.23."]}, "run_times": {"this_calculation": ["The learned potential PET-OMat, finite-difference Hessian to precondition DFT's relaxation, 7 runs (70 atoms): 16 to 77 s each on 4 vCPUs (AMD EPYC), summing to 7.2 min.", "VASP, vdW-DF-cx relaxation in a fixed cell for the elastic constants, 7 runs (70 atoms, 30 k-points): from 17 min (2 steps) to 46 min (3 steps) on 32 vCPUs (AMD EPYC), summing to 3.5 h.", "Together these used 113 vCPU-hours."]}}